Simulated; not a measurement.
{"formula": "RbZrS2F", "space_group": "P2_1/m", "property": "band gap", "method": {"name": "HSE06, without phonons or spin–orbit coupling, but for the values that name the coupling", "program": "our DFT code", "known_error": "In our tests on 150 semiconductors to which it gave 1 to 4 eV, HSE06 missed the measured gap by 0.3 eV on average, and was up to about 1 eV too narrow in ionic ones."}, "notes": ["Coordinates of k are in the reciprocal axes of the conventional cell."], "structure": {"cell": {"a": 7.797, "b": 3.754, "c": 8.766, "beta": 108.17}, "sites": [["Rb", "2e", 0.1994, 0.25, 0.3003], ["Zr", "2e", 0.3321, 0.25, 0.823], ["S", "2e", 0.6525, 0.25, 0.3633], ["S", "2e", 0.6786, 0.25, 0.9688], ["F", "2e", 0.0629, 0.25, 0.7609]], "relaxed_in": "r²SCAN+rVV10", "starting_structure": "a calculated one from the Alexandria database"}, "values": {"band_gap_eV": 2.62, "gap_type": "indirect, but nearly direct", "valence_top_at": "Γ", "conduction_bottom_at": "zone-boundary point k = (0.5, 0, 0)", "least_direct_gap_eV": 2.63, "least_direct_gap_at": "Γ", "band_gap_with_spin_orbit_eV": 2.61}, "ground_state": {"method": "r²SCAN+rVV10", "program": "our DFT code", "energy_above_hull_meV_per_atom": 0, "band_gap_eV": 2.06, "magnetic_order": "none"}, "repeats": [{"of": "relaxation and ground state", "report": ["VASP relaxed RbZrS₂F again in r²SCAN+rVV10, from our DFT code's structure but with its own starting spins, with VASP's own PAW files and energies of the elements. Our DFT code's values are in brackets.", "It has space group P2_1/m, with a = 7.808 Å (7.797 Å), b = 3.754 Å (3.754 Å), c = 8.769 Å (8.766 Å), β = 108.35° (108.17°), and no atom shifted by more than 0.010 Å within the cell.", "Formation energy: −2.397 eV per atom (−2.391).", "Volume: 24.39 Å³ per atom (24.38).", "Gap in HSE06: 2.62 eV (2.62).", "Gap in r²SCAN+rVV10: 2.07 eV (2.06).", "For the gap, VASP ran HSE06 on a coarse k-mesh. Its gap is corrected by the change in our DFT code's from that mesh to the ground state's, which is −0.01 eV."], "run_times": {"this_calculation": ["The learned potential PET-OMat, finite-difference Hessian to precondition DFT's relaxation (10 atoms): 10 s on 4 vCPUs (Intel Xeon).", "Our DFT code, HSE06 single point with band energies (10 atoms, 12 k-points, bands at 2 k-points): 8 s on 16 vCPUs (AMD EPYC)."]}}, {"of": "a study of the band edges with spin–orbit coupling", "report": ["VASP calculated the crystal again in r²SCAN with spin–orbit coupling, self-consistently and with no atom moved. VASP's levels were taken at the k-points of our DFT code's edges. The bands without the coupling are our DFT code's.", "Band gap with the coupling: 2.07 eV, indirect, from Γ to the zone-boundary point k = (0.5, 0, 0). At the valence edge's k-point the direct gap is only 13 meV wider. Here k is in the reciprocal axes of the conventional cell.", "Without the coupling, neither edge is a threefold level that lies clear of the other bands, so no split-off energy is given.", "The crystal has an inversion, which with time reversal keeps every level twofold, so no band's spins are split."]}], "notes_on_the_results": {"notes": ["The gap with spin–orbit coupling is HSE06's, less the 0.01 eV that the coupling takes from the gap in r²SCAN on this structure."]}, "run_times": {"this_property": ["Our DFT code, HSE06 single point with band energies (10 atoms, 48 k-points, bands at 2 k-points): 10 s on 16 vCPUs (AMD EPYC).", "Our DFT code, r²SCAN single point, 2 runs (10 atoms): 5 s (36 k-points) and 11 s (168 k-points) on 4 vCPUs (AMD EPYC).", "Our DFT code, r²SCAN single point with band energies (10 atoms, 36 k-points, bands at 102 k-points): 5 s on 16 vCPUs (AMD EPYC).", "Our DFT code, r²SCAN single point with band energies (10 atoms, 36 k-points, bands at 22 k-points): 7 s on 4 vCPUs (AMD EPYC).", "Our DFT code, r²SCAN+SOC single point with band energies (10 atoms, 36 k-points, with a search for the band edges over many further k-points): 9 s on 16 vCPUs (AMD EPYC).", "Together these used 7.9 vCPU-minutes.", "Of these, the runs added for a study of the band edges with spin–orbit coupling (methods run: r²SCAN, r²SCAN+SOC) used 5.3 vCPU-minutes.", "A calculation may also rest on runs that weren't added for it."]}}